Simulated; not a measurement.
{"formula": "Sr2GeS8O28", "space_group": "P2_1/c", "property": "Bader charges", "method": {"name": "r²SCAN, with Bader's analysis of the density", "program": "our DFT code", "known_error": "In our tests on over 100 crystals, our DFT code's and VASP's mean charges of an element differed by 0.01 e in the median, and by about 0.3 e at most, in perchlorates, where our DFT code's match a calculation with all the electrons."}, "notes": ["Sites are numbered by element in the order of the structure's list, and are given only where an element's atoms differ by 0.05 e or more.", "A Bader charge is not an oxidation state: in a salt it's usually smaller, and in an alloy it also counts how the atoms share the space.", "Our own script averages the atoms' charges, and gives any maximum of the density on a bond between two like atoms of a non-metal or metalloid to those atoms.", "The remaining notes are on the crystal's structure and ground state.", "The gap in r²SCAN is typically 20 to 30% too narrow, by our tests."], "values": {"mean_charges_e": {"Sr": 1.78, "Ge": 2.67, "S": 4.0, "O": -1.36}, "charges_of_unlike_sites_e": {"S1": 3.98, "S2": 3.94, "S3": 4.06, "S4": 4.0, "O1": -1.37, "O2": -1.39, "O3": -1.28, "O4": -1.36, "O5": -1.36, "O6": -1.26, "O7": -1.41, "O8": -1.36, "O9": -1.4, "O10": -1.4, "O11": -1.37, "O12": -1.37, "O13": -1.38, "O14": -1.39}, "mean_basin_volumes_Å3": {"Sr": 16.8, "Ge": 5.8, "S": 3.8, "O": 16.0}}, "structure": {"cell": {"a": 7.005, "b": 13.101, "c": 13.39, "beta": 114.04}, "sites": [["Sr", "4e", 0.3555, 0.1359, 0.6589], ["Ge", "2a", 0, 0, 0], ["S", "4e", 0.1246, 0.7201, 0.5883], ["S", "4e", 0.1853, 0.5284, 0.895], ["S", "4e", 0.2654, 0.0833, 0.2291], ["S", "4e", 0.2801, 0.1505, 0.9397], ["O", "4e", 0.0354, 0.6972, 0.0147], ["O", "4e", 0.0368, 0.0431, 0.6578], ["O", "4e", 0.0439, 0.1865, 0.8614], ["O", "4e", 0.081, 0.0223, 0.1492], ["O", "4e", 0.1419, 0.6258, 0.5276], ["O", "4e", 0.2188, 0.0826, 0.3336], ["O", "4e", 0.2489, 0.1885, 0.1977], ["O", "4e", 0.2457, 0.0604, 0.0013], ["O", "4e", 0.2661, 0.0063, 0.5062], ["O", "4e", 0.3079, 0.6037, 0.8695], ["O", "4e", 0.311, 0.7364, 0.6838], ["O", "4e", 0.3631, 0.1196, 0.8637], ["O", "4e", 0.3821, 0.2313, 0.0139], ["O", "4e", 0.4583, 0.0323, 0.2492]], "relaxed_in": "r²SCAN", "starting_structure": "a calculated one from the Materials Project"}, "ground_state": {"method": "r²SCAN", "program": "our DFT code", "energy_above_hull_meV_per_atom": 0, "magnetic_order": "none"}, "notes_on_the_results": {"notes": ["The basins leave out 8% of the cell, where the density is under 0.001 electrons per bohr³."]}, "run_times": {"this_property": ["Our DFT code, r²SCAN single point with Bader charges (78 atoms, 45 k-points): 70 s on 16 vCPUs (AMD EPYC)."]}}